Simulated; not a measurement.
{"formula": "SrBiMnSbO6", "space_group": "Pc", "property": "magnetic ordering temperature, exchange couplings and magnons", "method": {"name": "r²SCAN+U (U = 1.7 eV on Mn) fit to collinear orders' energies, with a classical Monte Carlo", "program": "The DFT code and UppASD 6.0.2", "known_error": "On oxides and fluorides with a U it was mostly too low, and came within a quarter of the measured ordering temperature for 7 of 9 in our first test but only 1 of 11 in a second, where it gave 0.1 to 2 times the measured one, and it was far too high for a ferromagnetic iodide."}, "notes": ["The couplings are from the energies of collinear orders, with the relaxed crystal held. 21 runs were made, in cells of up to 40 atoms. The k-meshes have 16 to 36 points.", "The magnons are from linear spin-wave theory without anisotropy.", "The Curie–Weiss temperature is much rougher than an ordering temperature, and can have the wrong sign where couplings compete.", "A coupling's neighbours are the number of such pairs that an atom of its first site has, on average.", "With the same couplings, quantum spins S would have mean-field and Curie–Weiss temperatures (S + 1)/S times as large as these classical ones.", "With a U the couplings and magnons may still be too strong. Classical spins order too low, which can hide that in the temperature.", "The values leave out spin–orbit coupling.", "The remaining notes are on the crystal's structure and ground state.", "In our tests on oxides, the gap in r²SCAN with a U missed measured ones by 0.5 eV on average, and was about as often too wide as too narrow.", "With spin–orbit coupling a gap in r²SCAN+U is usually too narrow, so it needn't be nearer the real one than the gap without.", "r²SCAN+U can choose the wrong magnetic order, or give one to a crystal that really has none."], "caution": "Some of these results are doubtful; see the notes after them.", "values": {"neel_temperature_K": 19, "mean_field_temperature_K": 31, "curie_weiss_temperature_K": -64, "model_keeps_the_order": true, "magnon_bandwidth_meV": 3.9, "fastest_magnon_speed_km_per_s": 2.5, "slowest_magnon_speed_km_per_s": 0.91, "mean_spins_with_what_they_induce_μB": {"Mn": 5.0}, "chief_couplings": [{"pair": "Mn–Mn", "distance_Å": 5.58, "neighbours": 2, "spins": "opposed", "J_meV": -1.23}, {"pair": "Mn–Mn", "distance_Å": 5.67, "neighbours": 2, "spins": "opposed", "J_meV": -1.35}, {"pair": "Mn–Mn", "distance_Å": 5.67, "neighbours": 2, "spins": "parallel", "J_meV": -1.29}, {"pair": "Mn–Mn", "distance_Å": 5.81, "neighbours": 2, "spins": "opposed", "J_meV": -1.68}, {"pair": "Mn–Mn", "distance_Å": 5.81, "neighbours": 2, "spins": "parallel", "J_meV": -0.93}, {"pair": "Mn–Mn", "distance_Å": 5.88, "neighbours": 2, "spins": "opposed", "J_meV": -1.91}, {"pair": "Mn–Mn", "distance_Å": 8.12, "neighbours": 2, "spins": "parallel", "J_meV": 0.09}, {"pair": "Mn–Mn", "distance_Å": 8.12, "neighbours": 2, "spins": "opposed", "J_meV": 0.06}]}, "structure": {"cell": {"a": 5.585, "b": 5.885, "c": 9.855, "beta": 124.45}, "sites": [["Sr", "2a", 0, 0.2069, 0], ["Bi", "2a", 0.4613, 0.3145, 0.4733], ["Mn", "2a", 0.2394, 0.2383, 0.7476], ["Sb", "2a", 0.7422, 0.2444, 0.2555], ["O", "2a", 0.0011, 0.4873, 0.8103], ["O", "2a", 0.0785, 0.0601, 0.2973], ["O", "2a", 0.4236, 0.43, 0.241], ["O", "2a", 0.5119, 0.0336, 0.7103], ["O", "2a", 0.5696, 0.2939, 0.0176], ["O", "2a", 0.8862, 0.2189, 0.4946]], "relaxed_in": "r²SCAN+U (U = 1.7 eV on Mn)", "starting_structure": "a calculated one from the Alexandria database"}, "ground_state": {"method": "r²SCAN+U", "program": "dft", "energy_above_hull_meV_per_atom": 1, "magnetic_order": "antiferromagnetic"}, "notes_on_the_results": {"notes": ["They are fitted to E = −Σ J e·e over pairs of unit vectors, so a positive J favours parallel spins. There are 8 couplings, out to 8.1 Å, which take in those of longer bonds. The fit has no separate term for one bond within that reach, at 8.11 Å, so its coupling is either missing or taken in by others. The fit misses the energies by 0.02 meV per spin, where those energies span 12 meV per spin.", "All of one atom's couplings add up to: Mn +7.92 meV. In such a sum each counts as positive where it favours this order. In the model, parallel spins lie 12 meV per spin above this order, with the structure held.", "In the model this order is stable against every small turn, so no spiral, canting or other order lies lower.", "Couplings that oppose this order cancel 37% of those that favour it. The Monte Carlo's figure is sensitive to errors in that share.", "The remaining notes are on the crystal's structure and ground state.", "The ground state's band edges weren't searched for again with spin–orbit coupling, so its gap with that may be too wide."]}, "run_times": {"this_property": ["r²SCAN+U single point, 20 runs (spin-polarised): from 12 s to 33 s (both of those: 40 atoms, 18 k-points) on 16 vCPUs (AMD EPYC), summing to 6.7 min.", "r²SCAN+U single point (20 atoms, 36 k-points, spin-polarised): 26 s on 4 vCPUs (AMD EPYC).", "UppASD, classical Heisenberg Monte Carlo temperature scan with the model's ground state and spin waves (4 spins and 32 couplings per cell, supercells of some thousands of spins): 20 s on 16 vCPUs (AMD EPYC).", "Together these used 1.9 vCPU-hours."]}}